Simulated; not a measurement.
{"material": "amorphous P₀.₆Hf₀.₄O₁.₉₇N₀.₂₂ on 4H-SiC", "family": "amorphous insulators on GaN and silicon carbide", "design": {"channel": "4H-SiC", "host": "P", "guest": "Hf", "share": 0.4, "nitrogen": 0.1}, "what": "one periodic stack of amorphous P₀.₆Hf₀.₄O₁.₉₇N₀.₂₂ and 4H-SiC(0001), with two interfaces", "formula": "Hf12C120H24N8O69P18Si120", "method": "Quenched from the melt with the learned potential PET-MAD, and partly relaxed in r²SCAN with the channel's inner planes held. The barriers use this stack's line-up, HSE06 edges for the channel, and dielectric-dependent PBE0 edges for the vibrating glass. The channel is two mirrored halves, whose backs are capped with hydrogen and face each other across a gap.", "check_against_measurements": {"summary": "Barriers for holes were compared with 18 photoemission values from three groups, mostly of simple oxides on GaN. A change of insulator within one group's values was 0.63 eV off, against 1.03 eV for predicting no change, but among the metal oxides alone it was hardly better than predicting no change. Barriers for electrons failed the same check (1.6 eV off, no better than no change), and oxynitrides, the interface's own dipole and the other properties are unchecked.", "properties": {"barrier for holes": {"bar": "missed, with an error in a change of 0.63 eV, where 0.5 was allowed and predicting no change gives 1.03", "least_change_taken_as_resolved": "0.65 eV"}}, "failed": {"barrier for electrons": "an error in a change of 1.63 eV, against a bar of 0.50 and 1.60 for predicting no change"}}, "known_limit": "Against 12 measured cases on GaN and SiC, ten of this method's conduction edges were within about 0.8 eV, as often high as low. MgO's was about 3 eV too low, and that of an oxide of Al and Ti 1.5 eV too high. So a change in the barrier for electrons between insulators was no better than predicting none.", "caveats": ["By our own rule, a cell is partly crystallised if its cations' strongest Bragg peak is over half a perfect crystal's. Glassy ones have 0.15 to 0.4 of it, and some lie between.", "The hybrid's gaps of these glasses can miss those of real films by about 2 eV either way. Silica's is 9.9 eV against a measured 8.9 (Afanas'ev and Stesmans, 2000), and MgO's barriers on GaN are 2.3 eV for holes and 0.1 for electrons, against a measured 1.2 and 2.8 (Supardan and colleagues, 2019)."], "quench_ps": 13.8, "partly_crystallised": false, "strongest_bragg_peak_of_the_cations": 0.24, "barriers_ev": {"electrons": 2.568, "holes": 1.944}, "r2scan_gap_at_one_k_point_ev": 1.689, "largest_force_left_ev_angstrom": 0.114, "structure_from_learned_potential": {"lattice_angstrom": [[9.228, 5.328, 0.0], [-9.228, 5.328, 0.0], [0.0, 0.0, 45.499]], "sites_fractional": [["Si", 0.9972, 0.501, 0.6019], ["Si", 0.1781, 0.8331, 0.6023], ["Si", 0.0031, 0.9988, 0.6017], ["Si", 0.1647, 0.3293, 0.6022], ["Si", 0.3199, 0.6512, 0.6026], ["Si", 0.3371, 0.1694, 0.6018], ["Si", 0.4981, 0.4963, 0.602], ["Si", 0.6642, 0.8317, 0.6006], ["Si", 0.5018, 0.9972, 0.6005], ["Si", 0.6623, 0.3325, 0.603], ["Si", 0.8289, 0.6634, 0.6035], ["Si", 0.8293, 0.1618, 0.6012], ["C", 0.164, 0.6653, 0.5873], ["C", 0.3363, 0.001, 0.5886], ["C", 0.167, 0.1646, 0.5884], ["C", 0.3309, 0.4936, 0.5882], ["C", 0.4937, 0.8256, 0.5884], ["C", 0.5, 0.3329, 0.5872], ["C", 0.6656, 0.6659, 0.5888], ["C", 0.835, 0.9979, 0.5881], ["C", 0.666, 0.1662, 0.5883], ["C", 0.8293, 0.4985, 0.589], ["C", 0.0035, 0.8301, 0.591], ["C", 0.9976, 0.3312, 0.5896], ["Si", 0.1663, 0.6669, 0.5465], ["Si", 0.3339, 0.0001, 0.5467], ["Si", 0.167, 0.1669, 0.5468], ["Si", 0.3328, 0.4987, 0.5469], ["Si", 0.4982, 0.8312, 0.5468], ["Si", 0.5001, 0.3334, 0.5466], ["Si", 0.6663, 0.6661, 0.547], ["Si", 0.834, 0.9999, 0.5466], ["Si", 0.6664, 0.167, 0.5467], ["Si", 0.8321, 0.5, 0.5473], ["Si", 0.0007, 0.8321, 0.5475], ["Si", 0.9996, 0.3331, 0.5472], ["C", 0.1667, 0.5, 0.5333], ["C", 0.3333, 0.8333, 0.5333], ["C", 0.1667, 1.0, 0.5333], ["C", 0.3333, 0.3333, 0.5333], ["C", 0.5, 0.6667, 0.5333], ["C", 0.5, 0.1667, 0.5333], ["C", 0.6667, 0.5, 0.5333], ["C", 0.8333, 0.8333, 0.5333], ["C", 0.6667, 1.0, 0.5333], ["C", 0.8333, 0.3333, 0.5333], ["C", 0.0, 0.6667, 0.5333], ["C", 0.0, 0.1667, 0.5333], ["Si", 0.1667, 0.5, 0.4916], ["Si", 0.3333, 0.8333, 0.4916], ["Si", 0.1667, 1.0, 0.4916], ["Si", 0.3333, 0.3333, 0.4916], ["Si", 0.5, 0.6667, 0.4916], ["Si", 0.5, 0.1667, 0.4916], ["Si", 0.6667, 0.5, 0.4916], ["Si", 0.8333, 0.8333, 0.4916], ["Si", 0.6667, 1.0, 0.4916], ["Si", 0.8333, 0.3333, 0.4916], ["Si", 0.0, 0.6667, 0.4916], ["Si", 0.0, 0.1667, 0.4916], ["C", 0.1667, 0.6667, 0.4778], ["C", 0.3333, 0.0, 0.4778], ["C", 0.1667, 0.1667, 0.4778], ["C", 0.3333, 0.5, 0.4778], ["C", 0.5, 0.8333, 0.4778], ["C", 0.5, 0.3333, 0.4778], ["C", 0.6667, 0.6667, 0.4778], ["C", 0.8333, 0.0, 0.4778], ["C", 0.6667, 0.1667, 0.4778], ["C", 0.8333, 0.5, 0.4778], ["C", 0.0, 0.8333, 0.4778], ["C", 0.0, 0.3333, 0.4778], ["Si", 0.1667, 0.6667, 0.4363], ["Si", 0.3333, 0.0, 0.4363], ["Si", 0.1667, 0.1667, 0.4363], ["Si", 0.3333, 0.5, 0.4363], ["Si", 0.5, 0.8333, 0.4363], ["Si", 0.5, 0.3333, 0.4363], ["Si", 0.6667, 0.6667, 0.4363], ["Si", 0.8333, 0.0, 0.4363], ["Si", 0.6667, 0.1667, 0.4363], ["Si", 0.8333, 0.5, 0.4363], ["Si", 0.0, 0.8333, 0.4363], ["Si", 0.0, 0.3333, 0.4363], ["C", 1.0, 0.5, 0.4226], ["C", 0.1667, 0.8333, 0.4226], ["C", 0.0, 0.0, 0.4226], ["C", 0.1667, 0.3333, 0.4226], ["C", 0.3333, 0.6667, 0.4226], ["C", 0.3333, 0.1667, 0.4226], ["C", 0.5, 0.5, 0.4226], ["C", 0.6667, 0.8333, 0.4226], ["C", 0.5, 1.0, 0.4226], ["C", 0.6667, 0.3333, 0.4226], ["C", 0.8333, 0.6667, 0.4226], ["C", 0.8333, 0.1667, 0.4226], ["Si", 1.0, 0.5, 0.381], ["Si", 0.1667, 0.8333, 0.381], ["Si", 0.0, 0.0, 0.381], ["Si", 0.1667, 0.3333, 0.381], ["Si", 0.3333, 0.6667, 0.381], ["Si", 0.3333, 0.1667, 0.381], ["Si", 0.5, 0.5, 0.381], ["Si", 0.6667, 0.8333, 0.381], ["Si", 0.5, 1.0, 0.381], ["Si", 0.6667, 0.3333, 0.381], ["Si", 0.8333, 0.6667, 0.381], ["Si", 0.8333, 0.1667, 0.381], ["C", 0.1667, 0.6667, 0.3671], ["C", 0.3333, 0.0, 0.3671], ["C", 0.1667, 0.1667, 0.3671], ["C", 0.3333, 0.5, 0.3671], ["C", 0.5, 0.8333, 0.3671], ["C", 0.5, 0.3333, 0.3671], ["C", 0.6667, 0.6667, 0.3671], ["C", 0.8333, 0.0, 0.3671], ["C", 0.6667, 0.1667, 0.3671], ["C", 0.8333, 0.5, 0.3671], ["C", 0.0, 0.8333, 0.3671], ["C", 0.0, 0.3333, 0.3671], ["H", 0.1667, 0.6667, 0.3436], ["H", 0.3333, 0.0, 0.3436], ["H", 0.1667, 0.1667, 0.3436], ["H", 0.3333, 0.5, 0.3436], ["H", 0.5, 0.8333, 0.3436], ["H", 0.5, 0.3333, 0.3436], ["H", 0.6667, 0.6667, 0.3436], ["H", 0.8333, 0.0, 0.3436], ["H", 0.6667, 0.1667, 0.3436], ["H", 0.8333, 0.5, 0.3436], ["H", 0.0, 0.8333, 0.3436], ["H", 0.0, 0.3333, 0.3436], ["Si", 0.9957, 0.4984, 0.9991], ["Si", 0.167, 0.8422, 0.9976], ["Si", 0.9992, 0.0015, 0.0004], ["Si", 0.1626, 0.3324, 0.0025], ["Si", 0.3334, 0.6721, 0.0011], ["Si", 0.3351, 0.175, 0.9982], ["Si", 0.4961, 0.5083, 0.0026], ["Si", 0.6731, 0.8394, 0.9984], ["Si", 0.5057, 0.0051, 0.9952], ["Si", 0.6673, 0.3455, 0.9992], ["Si", 0.8399, 0.6689, 0.0011], ["Si", 0.8345, 0.171, 0.9994], ["C", 0.1651, 0.6715, 0.0116], ["C", 0.3377, 0.0059, 0.0108], ["C", 0.1681, 0.1676, 0.0141], ["C", 0.331, 0.5049, 0.0147], ["C", 0.5031, 0.8385, 0.012], ["C", 0.4989, 0.3409, 0.0135], ["C", 0.6682, 0.67, 0.0128], ["C", 0.8332, 0.004, 0.014], ["C", 0.6655, 0.1728, 0.0113], ["C", 0.834, 0.5013, 0.0149], ["C", 0.0031, 0.8372, 0.0145], ["C", 0.9983, 0.3361, 0.015], ["Si", 0.1659, 0.6678, 0.0546], ["Si", 0.3343, 0.001, 0.0539], ["Si", 0.1668, 0.166, 0.0553], ["Si", 0.3332, 0.501, 0.0562], ["Si", 0.5011, 0.8354, 0.0546], ["Si", 0.4998, 0.3347, 0.0554], ["Si", 0.667, 0.6673, 0.0552], ["Si", 0.8332, 0.0008, 0.0552], ["Si", 0.6661, 0.1675, 0.0541], ["Si", 0.8335, 0.4995, 0.0556], ["Si", 0.0013, 0.8341, 0.0554], ["Si", 0.9989, 0.3334, 0.0557], ["C", 0.1667, 0.5, 0.0691], ["C", 0.3333, 0.8333, 0.0691], ["C", 0.1667, 1.0, 0.0691], ["C", 0.3333, 0.3333, 0.0691], ["C", 0.5, 0.6667, 0.0691], ["C", 0.5, 0.1667, 0.0691], ["C", 0.6667, 0.5, 0.0691], ["C", 0.8333, 0.8333, 0.0691], ["C", 0.6667, 1.0, 0.0691], ["C", 0.8333, 0.3333, 0.0691], ["C", 0.0, 0.6667, 0.0691], ["C", 0.0, 0.1667, 0.0691], ["Si", 0.1667, 0.5, 0.1107], ["Si", 0.3333, 0.8333, 0.1107], ["Si", 0.1667, 1.0, 0.1107], ["Si", 0.3333, 0.3333, 0.1107], ["Si", 0.5, 0.6667, 0.1107], ["Si", 0.5, 0.1667, 0.1107], ["Si", 0.6667, 0.5, 0.1107], ["Si", 0.8333, 0.8333, 0.1107], ["Si", 0.6667, 1.0, 0.1107], ["Si", 0.8333, 0.3333, 0.1107], ["Si", 0.0, 0.6667, 0.1107], ["Si", 0.0, 0.1667, 0.1107], ["C", 0.1667, 0.6667, 0.1245], ["C", 0.3333, 0.0, 0.1245], ["C", 0.1667, 0.1667, 0.1245], ["C", 0.3333, 0.5, 0.1245], ["C", 0.5, 0.8333, 0.1245], ["C", 0.5, 0.3333, 0.1245], ["C", 0.6667, 0.6667, 0.1245], ["C", 0.8333, 0.0, 0.1245], ["C", 0.6667, 0.1667, 0.1245], ["C", 0.8333, 0.5, 0.1245], ["C", 0.0, 0.8333, 0.1245], ["C", 0.0, 0.3333, 0.1245], ["Si", 0.1667, 0.6667, 0.166], ["Si", 0.3333, 0.0, 0.166], ["Si", 0.1667, 0.1667, 0.166], ["Si", 0.3333, 0.5, 0.166], ["Si", 0.5, 0.8333, 0.166], ["Si", 0.5, 0.3333, 0.166], ["Si", 0.6667, 0.6667, 0.166], ["Si", 0.8333, 0.0, 0.166], ["Si", 0.6667, 0.1667, 0.166], ["Si", 0.8333, 0.5, 0.166], ["Si", 0.0, 0.8333, 0.166], ["Si", 0.0, 0.3333, 0.166], ["C", 1.0, 0.5, 0.1797], ["C", 0.1667, 0.8333, 0.1797], ["C", 0.0, 0.0, 0.1797], ["C", 0.1667, 0.3333, 0.1797], ["C", 0.3333, 0.6667, 0.1797], ["C", 0.3333, 0.1667, 0.1797], ["C", 0.5, 0.5, 0.1797], ["C", 0.6667, 0.8333, 0.1797], ["C", 0.5, 1.0, 0.1797], ["C", 0.6667, 0.3333, 0.1797], ["C", 0.8333, 0.6667, 0.1797], ["C", 0.8333, 0.1667, 0.1797], ["Si", 1.0, 0.5, 0.2214], ["Si", 0.1667, 0.8333, 0.2214], ["Si", 0.0, 0.0, 0.2214], ["Si", 0.1667, 0.3333, 0.2214], ["Si", 0.3333, 0.6667, 0.2214], ["Si", 0.3333, 0.1667, 0.2214], ["Si", 0.5, 0.5, 0.2214], ["Si", 0.6667, 0.8333, 0.2214], ["Si", 0.5, 1.0, 0.2214], ["Si", 0.6667, 0.3333, 0.2214], ["Si", 0.8333, 0.6667, 0.2214], ["Si", 0.8333, 0.1667, 0.2214], ["C", 0.1667, 0.6667, 0.2352], ["C", 0.3333, 0.0, 0.2352], ["C", 0.1667, 0.1667, 0.2352], ["C", 0.3333, 0.5, 0.2352], ["C", 0.5, 0.8333, 0.2352], ["C", 0.5, 0.3333, 0.2352], ["C", 0.6667, 0.6667, 0.2352], ["C", 0.8333, 0.0, 0.2352], ["C", 0.6667, 0.1667, 0.2352], ["C", 0.8333, 0.5, 0.2352], ["C", 0.0, 0.8333, 0.2352], ["C", 0.0, 0.3333, 0.2352], ["H", 0.1667, 0.6667, 0.2587], ["H", 0.3333, 0.0, 0.2587], ["H", 0.1667, 0.1667, 0.2587], ["H", 0.3333, 0.5, 0.2587], ["H", 0.5, 0.8333, 0.2587], ["H", 0.5, 0.3333, 0.2587], ["H", 0.6667, 0.6667, 0.2587], ["H", 0.8333, 0.0, 0.2587], ["H", 0.6667, 0.1667, 0.2587], ["H", 0.8333, 0.5, 0.2587], ["H", 0.0, 0.8333, 0.2587], ["H", 0.0, 0.3333, 0.2587], ["N", 0.674, 0.3913, 0.9075], ["P", 0.6711, 0.9906, 0.6527], ["N", 0.6413, 0.7372, 0.8677], ["P", 0.1661, 0.8573, 0.9262], ["O", 0.3475, 0.1767, 0.6373], ["O", 0.4751, 0.7023, 0.9178], ["O", 0.5457, 0.2781, 0.7035], ["Hf", 0.5085, 0.6041, 0.7979], ["N", 0.5171, 0.987, 0.6393], ["O", 0.7241, 0.9959, 0.8467], ["N", 0.8847, 0.8455, 0.683], ["O", 0.4303, 0.8388, 0.8648], ["O", 0.1158, 0.4161, 0.684], ["O", 0.3154, 0.8972, 0.9148], ["P", 0.1549, 0.3057, 0.6725], ["N", 0.7159, 0.9519, 0.9044], ["O", 0.6745, 0.985, 0.6843], ["O", 0.9083, 0.9526, 0.8695], ["P", 0.5622, 0.2568, 0.8898], ["O", 0.4455, 0.4372, 0.8297], ["O", 0.1611, 0.3356, 0.9676], ["O", 0.4945, 0.4951, 0.9004], ["O", 0.6956, 0.7928, 0.7914], ["Hf", 0.8613, 0.5536, 0.9306], ["O", 0.9297, 0.6184, 0.68], ["O", 0.4048, 0.6873, 0.8185], ["Hf", 0.8477, 0.8931, 0.9333], ["O", 0.9801, 0.4814, 0.9633], ["O", 0.7004, 0.3062, 0.8021], ["O", 0.8592, 0.6659, 0.9665], ["O", 0.2292, 0.842, 0.6398], ["O", 0.3596, 0.771, 0.676], ["O", 0.6151, 0.4717, 0.7828], ["O", 0.5438, 0.2921, 0.8556], ["O", 0.9213, 0.2028, 0.7523], ["O", 0.1597, 0.7833, 0.7015], ["O", 0.3565, 0.2053, 0.9629], ["O", 0.2402, 0.478, 0.9232], ["Hf", 0.1312, 0.6091, 0.6694], ["O", 0.1591, 0.011, 0.6828], ["O", 0.5217, 0.9991, 0.9589], ["O", 0.2711, 0.1771, 0.8497], ["O", 0.0634, 0.7015, 0.9172], ["Hf", 0.0104, 0.3127, 0.9387], ["O", 0.7305, 0.9443, 0.7439], ["O", 0.4359, 0.2266, 0.8064], ["O", 0.8127, 0.7092, 0.9166], ["P", 0.7512, 0.1018, 0.7512], ["P", 0.5088, 0.6294, 0.8865], ["O", 0.3668, 0.5794, 0.8688], ["P", 0.3751, 0.9005, 0.6602], ["P", 0.6353, 0.2738, 0.7295], ["O", 0.0164, 0.0025, 0.6381], ["Hf", 0.5258, 0.9514, 0.9161], ["O", 0.496, 0.4872, 0.6375], ["O", 0.1163, 0.9586, 0.9134], ["O", 0.6864, 0.0777, 0.7818], ["O", 0.6827, 0.5846, 0.6899], ["P", 0.0123, 0.9902, 0.6722], ["O", 0.7986, 0.1296, 0.6375], ["N", 0.6905, 0.164, 0.7274], ["Hf", 0.7752, 0.1725, 0.8228], ["O", 0.4103, 0.2101, 0.9033], ["O", 0.1734, 0.8603, 0.961], ["O", 0.8447, 0.1771, 0.9637], ["O", 0.1736, 0.2721, 0.7723], ["O", 0.6455, 0.3331, 0.6384], ["N", 0.1682, 0.62, 0.8481], ["O", 0.9625, 0.2151, 0.8062], ["O", 0.5274, 0.2327, 0.7579], ["O", 0.3374, 0.6692, 0.9637], ["Hf", 0.0414, 0.4337, 0.8687], ["O", 0.6623, 0.3801, 0.9637], ["O", 0.8081, 0.6691, 0.6394], ["O", 0.6691, 0.8573, 0.6368], ["O", 0.9558, 0.4187, 0.9086], ["O", 0.6866, 0.8362, 0.9629], ["P", 0.4139, 0.2859, 0.8374], ["O", 0.2645, 0.0171, 0.7334], ["P", 0.2318, 0.9444, 0.7053], ["P", 0.5797, 0.3143, 0.788], ["O", 0.2681, 0.6068, 0.6359], ["O", 0.4589, 0.5203, 0.9585], ["O", 0.3761, 0.0096, 0.683], ["O", 0.0261, 0.1428, 0.6817], ["O", 0.146, 0.3036, 0.6384], ["P", 0.0194, 0.1748, 0.7781], ["O", 0.1003, 0.2858, 0.8681], ["O", 0.4971, 0.5831, 0.7543], ["O", 0.8561, 0.3344, 0.849], ["O", 0.9911, 0.9867, 0.9655], ["N", 0.9558, 0.0033, 0.7768], ["P", 0.3674, 0.5804, 0.9412], ["O", 0.5843, 0.1256, 0.8891], ["O", 0.813, 0.7647, 0.7473], ["O", 0.0052, 0.1389, 0.9182], ["Hf", 0.4999, 0.362, 0.9363], ["P", 0.8332, 0.6809, 0.6739], ["P", 0.8061, 0.8818, 0.7669], ["O", 0.7447, 0.435, 0.7356], ["Hf", 0.659, 0.5716, 0.7366], ["O", 0.9941, 0.5139, 0.6369], ["P", 0.7431, 0.9104, 0.8724], ["Hf", 0.489, 0.3335, 0.6634], ["O", 0.2986, 0.3274, 0.6825], ["P", 0.3344, 0.6958, 0.8496], ["Hf", 0.0991, 0.1152, 0.8833]]}, "structure_after_r2scan": {"lattice_angstrom": [[9.228, 5.328, 0.0], [-9.228, 5.328, 0.0], [0.0, 0.0, 45.499]], "sites_fractional": [["Si", 0.9971, 0.5004, 0.6024], ["Si", 0.1768, 0.8325, 0.6024], ["Si", 0.0034, 0.9984, 0.6023], ["Si", 0.1643, 0.3288, 0.6025], ["Si", 0.3199, 0.6511, 0.603], ["Si", 0.3367, 0.1689, 0.6022], ["Si", 0.4978, 0.4958, 0.6026], ["Si", 0.6639, 0.8314, 0.601], ["Si", 0.501, 0.9965, 0.6006], ["Si", 0.6624, 0.3318, 0.6033], ["Si", 0.8288, 0.6633, 0.6038], ["Si", 0.8289, 0.1613, 0.6015], ["C", 0.1639, 0.6648, 0.5875], ["C", 0.3356, 0.0005, 0.5887], ["C", 0.1666, 0.1642, 0.5887], ["C", 0.3308, 0.4934, 0.5885], ["C", 0.4939, 0.8254, 0.5885], ["C", 0.4999, 0.3324, 0.5875], ["C", 0.6652, 0.6656, 0.5891], ["C", 0.8354, 0.9975, 0.5885], ["C", 0.6658, 0.1656, 0.5884], ["C", 0.8296, 0.4984, 0.5893], ["C", 0.0028, 0.8297, 0.5911], ["C", 0.9973, 0.3306, 0.5898], ["Si", 0.1662, 0.6667, 0.5467], ["Si", 0.3338, 0.0001, 0.5468], ["Si", 0.167, 0.1667, 0.547], ["Si", 0.3329, 0.4986, 0.5471], ["Si", 0.4981, 0.8309, 0.547], ["Si", 0.5, 0.3333, 0.5468], ["Si", 0.6661, 0.666, 0.5472], ["Si", 0.8342, 0.9998, 0.5468], ["Si", 0.6664, 0.167, 0.5469], ["Si", 0.8321, 0.4998, 0.5475], ["Si", 0.0006, 0.832, 0.5476], ["Si", 0.9994, 0.3328, 0.5474], ["C", 0.1667, 0.5, 0.5333], ["C", 0.3333, 0.8333, 0.5333], ["C", 0.1667, 1.0, 0.5333], ["C", 0.3333, 0.3333, 0.5333], ["C", 0.5, 0.6667, 0.5333], ["C", 0.5, 0.1667, 0.5333], ["C", 0.6667, 0.5, 0.5333], ["C", 0.8333, 0.8333, 0.5333], ["C", 0.6667, 1.0, 0.5333], ["C", 0.8333, 0.3333, 0.5333], ["C", 0.0, 0.6667, 0.5333], ["C", 0.0, 0.1667, 0.5333], ["Si", 0.1667, 0.5, 0.4916], ["Si", 0.3333, 0.8333, 0.4916], ["Si", 0.1667, 1.0, 0.4916], ["Si", 0.3333, 0.3333, 0.4916], ["Si", 0.5, 0.6667, 0.4916], ["Si", 0.5, 0.1667, 0.4916], ["Si", 0.6667, 0.5, 0.4916], ["Si", 0.8333, 0.8333, 0.4916], ["Si", 0.6667, 1.0, 0.4916], ["Si", 0.8333, 0.3333, 0.4916], ["Si", 0.0, 0.6667, 0.4916], ["Si", 0.0, 0.1667, 0.4916], ["C", 0.1667, 0.6667, 0.4778], ["C", 0.3333, 0.0, 0.4778], ["C", 0.1667, 0.1667, 0.4778], ["C", 0.3333, 0.5, 0.4778], ["C", 0.5, 0.8333, 0.4778], ["C", 0.5, 0.3333, 0.4778], ["C", 0.6667, 0.6667, 0.4778], ["C", 0.8333, 0.0, 0.4778], ["C", 0.6667, 0.1667, 0.4778], ["C", 0.8333, 0.5, 0.4778], ["C", 0.0, 0.8333, 0.4778], ["C", 0.0, 0.3333, 0.4778], ["Si", 0.1667, 0.6667, 0.4363], ["Si", 0.3333, 0.0, 0.4363], ["Si", 0.1667, 0.1667, 0.4363], ["Si", 0.3333, 0.5, 0.4363], ["Si", 0.5, 0.8333, 0.4363], ["Si", 0.5, 0.3333, 0.4363], ["Si", 0.6667, 0.6667, 0.4363], ["Si", 0.8333, 0.0, 0.4363], ["Si", 0.6667, 0.1667, 0.4363], ["Si", 0.8333, 0.5, 0.4363], ["Si", 0.0, 0.8333, 0.4363], ["Si", 0.0, 0.3333, 0.4363], ["C", 1.0, 0.5, 0.4226], ["C", 0.1667, 0.8333, 0.4226], ["C", 0.0, 0.0, 0.4226], ["C", 0.1667, 0.3333, 0.4226], ["C", 0.3333, 0.6667, 0.4226], ["C", 0.3333, 0.1667, 0.4226], ["C", 0.5, 0.5, 0.4226], ["C", 0.6667, 0.8333, 0.4226], ["C", 0.5, 1.0, 0.4226], ["C", 0.6667, 0.3333, 0.4226], ["C", 0.8333, 0.6667, 0.4226], ["C", 0.8333, 0.1667, 0.4226], ["Si", 1.0, 0.5, 0.381], ["Si", 0.1667, 0.8333, 0.381], ["Si", 0.0, 0.0, 0.381], ["Si", 0.1667, 0.3333, 0.381], ["Si", 0.3333, 0.6667, 0.381], ["Si", 0.3333, 0.1667, 0.381], ["Si", 0.5, 0.5, 0.381], ["Si", 0.6667, 0.8333, 0.381], ["Si", 0.5, 1.0, 0.381], ["Si", 0.6667, 0.3333, 0.381], ["Si", 0.8333, 0.6667, 0.381], ["Si", 0.8333, 0.1667, 0.381], ["C", 0.1667, 0.6667, 0.3671], ["C", 0.3333, 0.0, 0.3671], ["C", 0.1667, 0.1667, 0.3671], ["C", 0.3333, 0.5, 0.3671], ["C", 0.5, 0.8333, 0.3671], ["C", 0.5, 0.3333, 0.3671], ["C", 0.6667, 0.6667, 0.3671], ["C", 0.8333, 0.0, 0.3671], ["C", 0.6667, 0.1667, 0.3671], ["C", 0.8333, 0.5, 0.3671], ["C", 0.0, 0.8333, 0.3671], ["C", 0.0, 0.3333, 0.3671], ["H", 0.1667, 0.6667, 0.3436], ["H", 0.3333, 0.0, 0.3436], ["H", 0.1667, 0.1667, 0.3436], ["H", 0.3333, 0.5, 0.3436], ["H", 0.5, 0.8333, 0.3436], ["H", 0.5, 0.3333, 0.3436], ["H", 0.6667, 0.6667, 0.3436], ["H", 0.8333, 0.0, 0.3436], ["H", 0.6667, 0.1667, 0.3436], ["H", 0.8333, 0.5, 0.3436], ["H", 0.0, 0.8333, 0.3436], ["H", 0.0, 0.3333, 0.3436], ["Si", 0.9958, 0.4962, 0.9995], ["Si", 0.1669, 0.8397, 0.9983], ["Si", 0.9997, 0.0001, 0.001], ["Si", 0.1632, 0.331, 0.0029], ["Si", 0.3339, 0.6694, 0.0013], ["Si", 0.3352, 0.1718, 0.9988], ["Si", 0.4964, 0.5056, 0.0023], ["Si", 0.6739, 0.8365, 0.9986], ["Si", 0.5056, 0.0014, 0.9949], ["Si", 0.6678, 0.3441, 0.9998], ["Si", 0.8412, 0.6676, 0.0013], ["Si", 0.835, 0.1689, 0.9996], ["C", 0.1658, 0.6695, 0.0117], ["C", 0.3381, 0.0033, 0.011], ["C", 0.1685, 0.1663, 0.0143], ["C", 0.3317, 0.5031, 0.0149], ["C", 0.5035, 0.8359, 0.012], ["C", 0.4988, 0.3388, 0.0138], ["C", 0.6686, 0.6674, 0.0129], ["C", 0.8334, 0.0023, 0.0143], ["C", 0.6658, 0.1709, 0.0112], ["C", 0.8346, 0.5, 0.0152], ["C", 0.0036, 0.8361, 0.0149], ["C", 0.9986, 0.3341, 0.0152], ["Si", 0.1659, 0.6673, 0.0546], ["Si", 0.3345, 0.0005, 0.0539], ["Si", 0.1668, 0.1657, 0.0554], ["Si", 0.3332, 0.5006, 0.0561], ["Si", 0.5012, 0.8349, 0.0544], ["Si", 0.4997, 0.3344, 0.0554], ["Si", 0.667, 0.6666, 0.0551], ["Si", 0.8331, 0.0004, 0.0552], ["Si", 0.666, 0.1671, 0.054], ["Si", 0.8336, 0.4993, 0.0557], ["Si", 0.0013, 0.8339, 0.0555], ["Si", 0.9988, 0.333, 0.0557], ["C", 0.1667, 0.5, 0.0691], ["C", 0.3333, 0.8333, 0.0691], ["C", 0.1667, 1.0, 0.0691], ["C", 0.3333, 0.3333, 0.0691], ["C", 0.5, 0.6667, 0.0691], ["C", 0.5, 0.1667, 0.0691], ["C", 0.6667, 0.5, 0.0691], ["C", 0.8333, 0.8333, 0.0691], ["C", 0.6667, 1.0, 0.0691], ["C", 0.8333, 0.3333, 0.0691], ["C", 0.0, 0.6667, 0.0691], ["C", 0.0, 0.1667, 0.0691], ["Si", 0.1667, 0.5, 0.1107], ["Si", 0.3333, 0.8333, 0.1107], ["Si", 0.1667, 1.0, 0.1107], ["Si", 0.3333, 0.3333, 0.1107], ["Si", 0.5, 0.6667, 0.1107], ["Si", 0.5, 0.1667, 0.1107], ["Si", 0.6667, 0.5, 0.1107], ["Si", 0.8333, 0.8333, 0.1107], ["Si", 0.6667, 1.0, 0.1107], ["Si", 0.8333, 0.3333, 0.1107], ["Si", 0.0, 0.6667, 0.1107], ["Si", 0.0, 0.1667, 0.1107], ["C", 0.1667, 0.6667, 0.1245], ["C", 0.3333, 0.0, 0.1245], ["C", 0.1667, 0.1667, 0.1245], ["C", 0.3333, 0.5, 0.1245], ["C", 0.5, 0.8333, 0.1245], ["C", 0.5, 0.3333, 0.1245], ["C", 0.6667, 0.6667, 0.1245], ["C", 0.8333, 0.0, 0.1245], ["C", 0.6667, 0.1667, 0.1245], ["C", 0.8333, 0.5, 0.1245], ["C", 0.0, 0.8333, 0.1245], ["C", 0.0, 0.3333, 0.1245], ["Si", 0.1667, 0.6667, 0.166], ["Si", 0.3333, 0.0, 0.166], ["Si", 0.1667, 0.1667, 0.166], ["Si", 0.3333, 0.5, 0.166], ["Si", 0.5, 0.8333, 0.166], ["Si", 0.5, 0.3333, 0.166], ["Si", 0.6667, 0.6667, 0.166], ["Si", 0.8333, 0.0, 0.166], ["Si", 0.6667, 0.1667, 0.166], ["Si", 0.8333, 0.5, 0.166], ["Si", 0.0, 0.8333, 0.166], ["Si", 0.0, 0.3333, 0.166], ["C", 1.0, 0.5, 0.1797], ["C", 0.1667, 0.8333, 0.1797], ["C", 0.0, 0.0, 0.1797], ["C", 0.1667, 0.3333, 0.1797], ["C", 0.3333, 0.6667, 0.1797], ["C", 0.3333, 0.1667, 0.1797], ["C", 0.5, 0.5, 0.1797], ["C", 0.6667, 0.8333, 0.1797], ["C", 0.5, 1.0, 0.1797], ["C", 0.6667, 0.3333, 0.1797], ["C", 0.8333, 0.6667, 0.1797], ["C", 0.8333, 0.1667, 0.1797], ["Si", 1.0, 0.5, 0.2214], ["Si", 0.1667, 0.8333, 0.2214], ["Si", 0.0, 0.0, 0.2214], ["Si", 0.1667, 0.3333, 0.2214], ["Si", 0.3333, 0.6667, 0.2214], ["Si", 0.3333, 0.1667, 0.2214], ["Si", 0.5, 0.5, 0.2214], ["Si", 0.6667, 0.8333, 0.2214], ["Si", 0.5, 1.0, 0.2214], ["Si", 0.6667, 0.3333, 0.2214], ["Si", 0.8333, 0.6667, 0.2214], ["Si", 0.8333, 0.1667, 0.2214], ["C", 0.1667, 0.6667, 0.2352], ["C", 0.3333, 0.0, 0.2352], ["C", 0.1667, 0.1667, 0.2352], ["C", 0.3333, 0.5, 0.2352], ["C", 0.5, 0.8333, 0.2352], ["C", 0.5, 0.3333, 0.2352], ["C", 0.6667, 0.6667, 0.2352], ["C", 0.8333, 0.0, 0.2352], ["C", 0.6667, 0.1667, 0.2352], ["C", 0.8333, 0.5, 0.2352], ["C", 0.0, 0.8333, 0.2352], ["C", 0.0, 0.3333, 0.2352], ["H", 0.1667, 0.6667, 0.2587], ["H", 0.3333, 0.0, 0.2587], ["H", 0.1667, 0.1667, 0.2587], ["H", 0.3333, 0.5, 0.2587], ["H", 0.5, 0.8333, 0.2587], ["H", 0.5, 0.3333, 0.2587], ["H", 0.6667, 0.6667, 0.2587], ["H", 0.8333, 0.0, 0.2587], ["H", 0.6667, 0.1667, 0.2587], ["H", 0.8333, 0.5, 0.2587], ["H", 0.0, 0.8333, 0.2587], ["H", 0.0, 0.3333, 0.2587], ["N", 0.6732, 0.3742, 0.909], ["P", 0.6693, 0.9904, 0.6529], ["N", 0.6479, 0.7327, 0.8684], ["P", 0.1655, 0.8518, 0.9273], ["O", 0.3476, 0.176, 0.6378], ["O", 0.4824, 0.6956, 0.919], ["O", 0.5506, 0.2753, 0.7036], ["Hf", 0.5193, 0.6095, 0.7998], ["N", 0.5149, 0.9857, 0.6396], ["O", 0.7266, 0.9906, 0.8475], ["N", 0.8848, 0.8453, 0.6833], ["O", 0.4379, 0.8305, 0.8701], ["O", 0.1152, 0.4149, 0.6846], ["O", 0.3157, 0.8978, 0.9158], ["P", 0.1549, 0.3054, 0.6727], ["N", 0.7206, 0.9487, 0.9052], ["O", 0.6724, 0.9855, 0.6846], ["O", 0.9134, 0.9503, 0.8705], ["P", 0.5604, 0.2475, 0.8898], ["O", 0.4516, 0.4387, 0.8303], ["O", 0.1617, 0.3343, 0.968], ["O", 0.5021, 0.4894, 0.9011], ["O", 0.7076, 0.7958, 0.7927], ["Hf", 0.8616, 0.5465, 0.9314], ["O", 0.9287, 0.6174, 0.6804], ["O", 0.4204, 0.6949, 0.8215], ["Hf", 0.8523, 0.8864, 0.934], ["O", 0.9787, 0.4752, 0.9638], ["O", 0.703, 0.3023, 0.8029], ["O", 0.8685, 0.6669, 0.9669], ["O", 0.2266, 0.8413, 0.6401], ["O", 0.358, 0.7716, 0.6766], ["O", 0.6227, 0.4728, 0.7834], ["O", 0.5464, 0.2922, 0.856], ["O", 0.9281, 0.2032, 0.7541], ["O", 0.1581, 0.7842, 0.7018], ["O", 0.3574, 0.2002, 0.9634], ["O", 0.2461, 0.4719, 0.9234], ["Hf", 0.1309, 0.6088, 0.6699], ["O", 0.159, 0.0155, 0.6851], ["O", 0.5213, 0.9914, 0.9588], ["O", 0.2745, 0.1778, 0.8494], ["O", 0.0662, 0.6946, 0.9187], ["Hf", 0.0116, 0.3066, 0.939], ["O", 0.7394, 0.9446, 0.7447], ["O", 0.4403, 0.228, 0.8064], ["O", 0.8095, 0.697, 0.9173], ["P", 0.7583, 0.1013, 0.7523], ["P", 0.5171, 0.6243, 0.8876], ["O", 0.3732, 0.5729, 0.8702], ["P", 0.3725, 0.8992, 0.6602], ["P", 0.6413, 0.274, 0.7297], ["O", 0.0226, 0.002, 0.6387], ["Hf", 0.5243, 0.9415, 0.9149], ["O", 0.4964, 0.4861, 0.638], ["O", 0.1095, 0.9487, 0.9148], ["O", 0.6914, 0.0737, 0.7827], ["O", 0.683, 0.5842, 0.6903], ["P", 0.0133, 0.9901, 0.6727], ["O", 0.7969, 0.1293, 0.6378], ["N", 0.6984, 0.1655, 0.7289], ["Hf", 0.7782, 0.1667, 0.8238], ["O", 0.4079, 0.2022, 0.9032], ["O", 0.1744, 0.8579, 0.9618], ["O", 0.847, 0.1737, 0.964], ["O", 0.1804, 0.2738, 0.7744], ["O", 0.6454, 0.3306, 0.6388], ["N", 0.1788, 0.6235, 0.8503], ["O", 0.9662, 0.2063, 0.808], ["O", 0.5327, 0.2341, 0.758], ["O", 0.3387, 0.6623, 0.9639], ["Hf", 0.0467, 0.4312, 0.8692], ["O", 0.6636, 0.3835, 0.9645], ["O", 0.8085, 0.669, 0.6397], ["O", 0.6678, 0.8574, 0.6373], ["O", 0.9611, 0.4153, 0.9087], ["O", 0.6908, 0.8313, 0.9633], ["P", 0.4179, 0.2858, 0.8375], ["O", 0.2741, 0.0169, 0.7341], ["P", 0.234, 0.9453, 0.7059], ["P", 0.5855, 0.3143, 0.7883], ["O", 0.2696, 0.609, 0.6364], ["O", 0.4615, 0.5138, 0.9596], ["O", 0.3744, 0.0095, 0.6828], ["O", 0.025, 0.1426, 0.6816], ["O", 0.1464, 0.3045, 0.6387], ["P", 0.026, 0.1739, 0.7793], ["O", 0.1051, 0.2834, 0.8696], ["O", 0.5052, 0.5885, 0.7561], ["O", 0.8624, 0.3307, 0.849], ["O", 0.993, 0.9858, 0.9662], ["N", 0.9653, 0.0028, 0.7772], ["P", 0.3712, 0.5742, 0.9418], ["O", 0.5791, 0.1148, 0.8873], ["O", 0.8172, 0.7608, 0.7482], ["O", 0.011, 0.1337, 0.9189], ["Hf", 0.4996, 0.3528, 0.9368], ["P", 0.8326, 0.6803, 0.6742], ["P", 0.8146, 0.8817, 0.7675], ["O", 0.7496, 0.4353, 0.7358], ["Hf", 0.6607, 0.5706, 0.7376], ["O", 0.9948, 0.5117, 0.6375], ["P", 0.7485, 0.9068, 0.8733], ["Hf", 0.4906, 0.3325, 0.6637], ["O", 0.2981, 0.3267, 0.683], ["P", 0.344, 0.6929, 0.8524], ["Hf", 0.1045, 0.1119, 0.8842]]}, "definitions": "The barrier for holes is the channel's valence edge less the insulator's, and that for electrons is the insulator's conduction edge less the channel's. By our own rule, the glass's valence edge passes over one filled level for every 20 anions, which in oxides usually puts it 0.2 to 0.7 eV under the highest, and with nitrogen can put it further. Its conduction edge passes over up to as many empty levels that are spread over fewer than ten atoms.", "run_times": ["r²SCAN and HSE06 on the channel's crystal (8 atoms): 8 s on 16 vCPUs (Intel Xeon).", "melt, quench and vibrations of the glass with PET-MAD, 6 runs (112 atoms): 1,265 to 1,587 s each on 4 vCPUs (AMD EPYC, Intel Xeon).", "r²SCAN relaxation of the glass in the DFT code, 5 runs (112 atoms): 428 to 1,208 s each on 16 vCPUs (Intel Xeon).", "levels of the glass in the DFT code, once with HSE06 and twice with dielectric-dependent PBE0, 5 runs (112 atoms): 635 to 1,369 s each on 16 vCPUs (Intel Xeon).", "r²SCAN relaxation of the glass in the DFT code, with no result: 1,023 s on 16 vCPUs (Intel Xeon).", "melt and quench of the insulator on the channel with PET-MAD, 10 runs (275 atoms): 867 to 1,496 s each on 16 vCPUs (AMD EPYC, Intel Xeon).", "r²SCAN relaxation of the stack in the DFT code, 10 runs (371 atoms): 258 to 709 s each on 16 vCPUs (Intel Xeon)."]}